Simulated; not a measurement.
{"step": "CH2N* → CH2* + N*", "face": "Co(0001)", "about": "Part of a network of reactions for the thermal atomic layer deposition of Co on itself. The slab was cut from the crystal at rev-vdW-DF2's lattice (a = 2.478, c = 4.003 Å), and is 6.0 Å thick, with its lowest 50% of atoms held. It's a magnet in rev-vdW-DF2, with up to 1.7 μB on an atom, and the learned potentials that proposed its structures take no spin. In rev-vdW-DF2's tests of this slab with Cl, CO and an adatom, a finer k-mesh than the energies' moved an energy of adsorption by up to 0.02 eV (1.2%), a wider cell (where the site was the same) by 0.01 eV (0.7%), and more held layers by 0.02 eV (0.9%), where the percentages are of those energies' mean size. r²SCAN+rVV10 makes the clean slab a stronger magnet than rev-vdW-DF2 does (1.80 μB an atom against 1.67), and can stand apart on it: counted from CH₄ and H₂, it puts a C atom 0.67 eV higher, against at most 0.13 on the pure metals without spin.", "method": "Plane-wave PAW DFT in our DFT code. rev-vdW-DF2 made the structures and vibrations, from starts that learned potentials proposed, and r²SCAN+rVV10, optB88-vdW and RPBE are single points on those structures. optB88-vdW is close kin to rev-vdW-DF2, so their agreement shows little, and RPBE has no dispersion, so it binds large fragments too weakly. A star marks what is adsorbed. Each fragment is alone in its cell on a clean face, where a film that grows is crowded and rough. Energies are electronic, with no zero-point energy unless they say so. The slab is Co64, with its lowest 32 atoms held, in a cell of 0.85 nm² by 22.5 Å, with a dipole correction. Its k-mesh is 2×2 shifted for structures and 3×3 shifted for energies, which are extrapolated from a Gaussian smearing of 0.2 eV. Each energy had a search for lower electronic states. rev-vdW-DF2's also tested for a magnet, and the other methods have spin only where it found one. Wavenumbers are with the slab held still, so by the reduced mass the stretch of a bond to one of its atoms is too low, by up to about half where that atom is much the lighter. Reactants and products are each at their lowest found, and apart, from runs that aren't among those timed here. Atoms count as bonded within 1.22 times the sum of their covalent radii plus 0.1 Å, and hollows of different stacking aren't told apart.", "search": "The learned potential PET-MAD began 18 scans and 40 guesses with the bonds half made, and refined the lowest, which it also tried at 24 other places. Another learned potential climbed from 32 copies of the lowest tops. DFT tried 3 of the lowest paths, and a lower one may exist. Moves between sites and conformers are taken to be faster than the step. One calculator jumped between all these structures, which is the likely cause of any warning on its trajectory's energy.", "known_errors": ["Against 15 barriers of small molecules on Ru, Rh, Ir and NiAl, derived from measurements (three are those of functionals that match molecular beams, one of them RPBE), the mean absolute error was 0.41 eV (46% of the mean size) in rev-vdW-DF2, 0.50 (55%) in r²SCAN+rVV10, 0.35 (39%) in optB88-vdW and 0.16 (18%) in RPBE. On average rev-vdW-DF2 put the 7 from the gas 0.56 eV (77%) too low, the 5 splittings on the surface 0.29 eV (31%) too low and the 3 recombinations 0.28 eV (22%) too high. In rev-vdW-DF2, 29 differences between them of over 0.2 eV (0.87 on average) were 58% off, and 86% had the right sign. So rev-vdW-DF2 missed our pass mark (0.2 eV and 25%, with differences under 50% off and 85% right in sign). RPBE met it. Trends between faces are barely tested. No measured case had a halogen, a precursor or a large ligand, or was on Mo or a silicide.", "A random 162 steps were searched again on PET-MAD alone, about three times as hard and from another seed. In rev-vdW-DF2 its top was over 0.1 eV lower (about 14% of a typical barrier) in 24, and that much higher in 11. Only 10 of the lower ones were converged saddles that lead to the products, and those were at most 0.5 eV lower.", "As a test of the program alone, VASP made r²SCAN+rVV10 single points on the same structures for 1099 steps of smaller fragments without spin. Its barriers differed from our DFT code's by a mean 0.004 eV (0.6% of their mean size), and by at most 0.03."], "outcome": "The top is a saddle that was converged on DFT's forces, with a negative curvature along its mode. DFT relaxations from its two sides gave the structures before and after it. Those could stop at 0.05 eV/Å, so either may be a shelf and no true minimum.", "top_above_the_reactants_eV": {"rev-vdW-DF2": 1.34, "r²SCAN+rVV10": 1.55, "optB88-vdW": 1.41, "RPBE": 1.49, "range": "0.21 eV, 15% of their mean size (0.21 eV without RPBE)"}, "reaction_energy_eV": {"rev-vdW-DF2": 0.14, "r²SCAN+rVV10": 0.65, "optB88-vdW": 0.2, "RPBE": 0.38, "range": "0.51 eV, 149% of their mean size (0.51 eV without RPBE)", "signs": "agree"}, "rates": {"about": "By transition-state theory, at kT/h over the highest in free energy of the top and the two sides, with no tunnelling, diffusion or count of equivalent paths. Where two fragments meet, a constant is per site, and is to be multiplied by both coverages. The adsorbate's atoms vibrate harmonically on a rigid slab, with imaginary modes and those under 50 cm⁻¹ raised to that, which understates the entropy of what is loosely bound.", "°C": [200, 300, 400], "forward": {"rev-vdW-DF2_zero_point_change_to_the_top_eV": -0.11, "rev-vdW-DF2_prefactor_over_the_top_at_300_°C_per_s": "6.4e+12", "log10_rate_constant_per_s": {"rev-vdW-DF2": [-0.4, 2.0, 3.6], "r²SCAN+rVV10": [-2.5, 0.2, 2.1], "optB88-vdW": [-1.0, 1.4, 3.2], "RPBE": [-1.9, 0.7, 2.6], "range": [2.1, 1.8, 1.5], "range_without_RPBE": [2.1, 1.8, 1.5]}}, "backward": {"rev-vdW-DF2_zero_point_change_to_the_top_eV": 0.01, "rev-vdW-DF2_prefactor_over_the_top_at_300_°C_per_s": "8.3e+12", "log10_rate_constant_per_s": {"rev-vdW-DF2": [-0.1, 2.2, 3.8], "r²SCAN+rVV10": [3.3, 5.0, 6.2], "optB88-vdW": [-0.1, 2.2, 3.8], "RPBE": [1.0, 3.1, 4.6], "range": [3.4, 2.8, 2.4], "range_without_RPBE": [3.4, 2.8, 2.4]}}}, "in_rev-vdW-DF2": {"apart": {"CH2N*": "C to 1 Co; N to 3 Co", "CH2*": "C to 3 Co; H to 1 Co", "N*": "N to 3 Co"}, "along_the_path": {"before": {"eV_against_the_top_on_the_structures_mesh": -1.32, "parting_C1–N4_Å": 1.35, "bonded": "C to 1 Co; N to 3 Co"}, "top": {"eV_against_the_top_on_the_structures_mesh": 0.0, "parting_C1–N4_Å": 1.89, "bonded": "C to 3 Co; N to 3 Co"}, "after": {"eV_against_the_top_on_the_structures_mesh": -1.04, "parting_C1–N4_Å": 2.8, "bonded": "C to 3 Co; H to 1 Co; N to 3 Co"}}, "at_the_top": {"bonds_to_the_slab_Å": {"C1–Co(s)": [1.94, 2.07, 2.34], "N4–Co(s)": [1.8, 1.8, 1.89]}, "own_bonds_Å": {"C1–H2": 1.1, "C1–H3": 1.13}, "bader_charge_e": -1.01, "bader_charges_e": {"C1": -0.32, "H2": 0.09, "H3": 0.05, "N4": -0.83}, "work_function_eV": {"clean": 5.21, "with_it": 4.93}, "d_band_centre_of_the_bonded_atoms_when_clean_eV": -1.39, "moment_of_the_cell_μB": {"clean": 106.89, "with_it": 104.61}, "largest_move_of_a_slab_atom_Å": 0.13, "wavenumbers_cm-1": "549i 231 267 419 453 509 544 725 859 1334 2682 3018", "structure_Å": "C1 0.00 0.00 1.52; H2 0.47 0.49 2.38; H3 -0.93 -0.52 1.89; N4 0.93 -1.59 1.12; Co(s) -1.42 -0.27 0.05; Co(s) -0.16 1.84 0.08; Co(s) 1.12 -0.23 -0.05; Co(s) -0.20 -2.48 0.03; Co(s) 2.31 -2.41 0.13"}}, "run_times": ["a search for a fragment's poses with the learned potential PET-MAD (68 atoms): 226 s on 16 vCPUs (Intel Xeon).", "a search for a step's saddles with the learned potential PET-MAD (68 atoms): 708 s on 16 vCPUs (Intel Xeon).", "rev-vdW-DF2 search for a saddle and its ends in our DFT code, with the learned potential PET-MAD choosing the steps, 2 runs (68 atoms): 575 to 2,372 s each on 16 vCPUs (AMD EPYC, Intel Xeon).", "rev-vdW-DF2 relaxation of a slab in our DFT code (64 atoms): 82 s on 16 vCPUs (Intel Xeon).", "rev-vdW-DF2 single point on a slab in our DFT code, with a search for lower electronic states, 3 runs (64 to 68 atoms): 138 to 487 s each on 16 vCPUs (Intel Xeon).", "r²SCAN+rVV10 single point on a slab in our DFT code, with a search for lower electronic states, 2 runs (64 to 68 atoms): 241 to 306 s each on 16 vCPUs (AMD EPYC).", "optB88-vdW single point on a slab in our DFT code, with a search for lower electronic states, 2 runs (64 to 68 atoms): 255 to 277 s each on 16 vCPUs (Intel Xeon).", "RPBE single point on a slab in our DFT code, with a search for lower electronic states, 2 runs (64 to 68 atoms): 124 to 154 s each on 16 vCPUs (AMD EPYC).", "searches for saddles and their ends with a learned potential, and not DFT (68 atoms): 9 s on one shared H100.", "rev-vdW-DF2 force constants of an adsorbate by finite differences in our DFT code (68 atoms): 462 s on 16 vCPUs (AMD EPYC)."]}